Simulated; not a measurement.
{"material": "amorphous La₀.₉Ti₀.₁O₁.₅₅ on monolayer WSe₂", "family": "amorphous insulators on monolayer channels", "design": {"channel": "WSe2", "host": "La", "guest": "Ti", "share": 0.1, "nitrogen": 0}, "what": "one periodic stack of partly crystallised La₀.₉Ti₀.₁O₁.₅₅ and monolayer WSe₂, with two interfaces", "formula": "La38Ti4W12H8O69Se24", "method": "A stack is periodic, with one perfect trigonal prismatic sheet of 12 formula units between the two faces of a film of the insulator. The film was melted and quenched alone by the learned potential PET-MAD, with every mass set to 25 u, and four hydrogens on each face, which extra anions balance (two H₂O in an oxide). Restraints kept it within 21 Å, the anions apart, and each hydrogen on an anion near its face. That potential, with D3's dispersion, laid the sheet on the film and set the stack's height. Then r²SCAN+rVV10 relaxed its atoms for up to about eight steps at Γ, and r²SCAN at one other k-point lined up the sheet and the film's middle by the potentials at their atoms. The insulator's edges are medians over 6 cells of the glass alone, which PET-MAD quenched and r²SCAN relaxed. They are from PBE0 with 1/ε∞ of exact exchange, in one snapshot of PET-MAD's zero-point and 300 K vibrations. The sheet is cut from the 2H crystal, as r²SCAN+rVV10 relaxes that. Its edges are the free sheet's in HSE06, each moved as spin–orbit coupling moves r²SCAN's. The code is our DFT code, but for the crystal, the spin–orbit shifts and the glass's ε∞, which are VASP's.", "check_against_measurements": {"summary": "This method failed its check, against 20 barriers for holes by photoemission on MoS₂ and WS₂ of one or more layers. A change of insulator was 1.31 eV off (root mean square), where 0.5 was allowed and predicting no change gives 1.28. The values were 1.0 eV off, and the worst, one each of TiO₂ and ZnO, 2.5 eV. Three changes of channel on silica were 0.95 eV off, against 0.57. Six conduction edges by internal photoemission were from 0.4 eV too low to 1.4 eV too high. These figures are from before hydrogen was tethered to the anions in the melt. The channel's gap, which the barrier for electrons subtracts, is unchecked, as are the density, the permittivity and the bonds.", "properties": {}}, "caveats": ["The barriers rest on the dipoles of the film's faces, which the potential and the assumed amount of hydrogen set, and the standard errors leave that out. The potential feels no long-range field, and nothing keeps a film unpolarised. So a stack's barriers are for the film's middle, between faces whose own can differ by 2 eV. An insulator that is grown on a sheet may meet it quite differently, and its screening of the sheet's gap isn't included.", "A stack has a gap if r²SCAN gives it over 0.3 eV at its one k-point. The others are averaged in, and the mean is unsound if they are the majority.", "By our own rule, a cell is partly crystallised if its cations' strongest Bragg peak is over half a perfect crystal's. Glassy ones have 0.15 to 0.4 of it, and some lie between.", "The hybrid's gaps of these glasses can miss those of real films by about 2 eV either way. Silica's is 9.9 eV against a measured 8.9 (Afanas'ev and Stesmans, 2000).", "The quick quench leaves defects in some films, such as molecules of water, or silicon with under four anions."], "this_stack": {"electron_barrier_ev": 2.948, "hole_barrier_ev": 0.405, "r2scan_gap_at_one_k_point_ev": 1.367}, "mean_of_all_stacks": {"electron_barrier_ev": 3.051, "hole_barrier_ev": 0.302, "percent_with_a_gap": 100.0}, "partly_crystallised": true, "strongest_bragg_peak_of_the_cations": 0.553, "closest_pair_across_without_hydrogen": {"atoms": "Se–O", "angstrom": 2.87}, "hydrogens_on_no_anion": 0, "oxygens_with_two_or_more_hydrogens": 0, "quench_ps": 15.0, "structure_from_learned_potential": {"lattice_angstrom": [[11.424, 0.0, 0.0], [-5.712, 9.894, 0.0], [0.0, 0.0, 24.728]], "sites_fractional": [["W", 0.1826, 0.6688, 0.0618], ["Se", 0.8522, 0.3365, 0.9967], ["Se", 0.8524, 0.3361, 0.1289], ["W", 0.351, 0.0053, 0.0613], ["Se", 0.0159, 0.6689, 0.9951], ["Se", 0.0179, 0.6707, 0.1301], ["W", 0.1849, 0.1706, 0.0612], ["Se", 0.8504, 0.8365, 0.9947], ["Se", 0.8512, 0.8377, 0.1297], ["W", 0.3501, 0.5039, 0.062], ["Se", 0.0174, 0.1702, 0.9942], ["Se", 0.0196, 0.1709, 0.128], ["W", 0.5176, 0.8363, 0.0612], ["Se", 0.185, 0.5041, 0.9939], ["Se", 0.1847, 0.5048, 0.1297], ["W", 0.5173, 0.3368, 0.0623], ["Se", 0.1829, 0.0025, 0.9942], ["Se", 0.1844, 0.0044, 0.1285], ["W", 0.6849, 0.6707, 0.0623], ["Se", 0.3524, 0.3389, 0.9953], ["Se", 0.3493, 0.336, 0.1289], ["W", 0.8511, 0.0031, 0.0616], ["Se", 0.5182, 0.6696, 0.9944], ["Se", 0.5172, 0.6697, 0.1284], ["W", 0.6834, 0.1701, 0.0618], ["Se", 0.3506, 0.8365, 0.995], ["Se", 0.3501, 0.8378, 0.1276], ["W", 0.8518, 0.504, 0.063], ["Se", 0.5181, 0.1715, 0.9941], ["Se", 0.517, 0.1697, 0.1292], ["W", 0.0164, 0.836, 0.0621], ["Se", 0.6855, 0.5037, 0.9956], ["Se", 0.6841, 0.503, 0.13], ["W", 0.0206, 0.3385, 0.062], ["Se", 0.6844, 0.0035, 0.9942], ["Se", 0.6826, 0.0025, 0.1274], ["O", 0.1796, 0.7849, 0.8832], ["O", 0.0155, 0.1851, 0.6225], ["O", 0.9359, 0.025, 0.4578], ["O", 0.5403, 0.9894, 0.6654], ["La", 0.0922, 0.2352, 0.4208], ["La", 0.9978, 0.8396, 0.4448], ["La", 0.5873, 0.0353, 0.2524], ["O", 0.0016, 0.9305, 0.7034], ["O", 0.3669, 0.2659, 0.6676], ["O", 0.4764, 0.6556, 0.3448], ["O", 0.4908, 0.0779, 0.4111], ["Ti", 0.6212, 0.6152, 0.7738], ["La", 0.7384, 0.4383, 0.5534], ["O", 0.0556, 0.1908, 0.7883], ["O", 0.6514, 0.5545, 0.7046], ["O", 0.0823, 0.5834, 0.6373], ["La", 0.8975, 0.2838, 0.7929], ["La", 0.7033, 0.7852, 0.5095], ["La", 0.1423, 0.1802, 0.6986], ["O", 0.4741, 0.6384, 0.7899], ["O", 0.113, 0.4895, 0.806], ["O", 0.6377, 0.9292, 0.4548], ["O", 0.2213, 0.8887, 0.6596], ["O", 0.229, 0.9238, 0.4473], ["O", 0.6974, 0.932, 0.8372], ["La", 0.7768, 0.1479, 0.6554], ["O", 0.4996, 0.4218, 0.7923], ["O", 0.8261, 0.2915, 0.5771], ["O", 0.0587, 0.913, 0.355], ["La", 0.9924, 0.4817, 0.4371], ["O", 0.7592, 0.7516, 0.4185], ["O", 0.4952, 0.2997, 0.555], ["La", 0.3958, 0.8427, 0.4599], ["O", 0.4359, 0.099, 0.2771], ["O", 0.3165, 0.2423, 0.8701], ["La", 0.796, 0.7728, 0.65], ["O", 0.707, 0.5565, 0.3053], ["La", 0.7502, 0.1287, 0.5091], ["O", 0.7046, 0.793, 0.7355], ["O", 0.654, 0.5521, 0.4995], ["La", 0.2456, 0.6111, 0.3046], ["O", 0.23, 0.0256, 0.5617], ["O", 0.8503, 0.6222, 0.6166], ["O", 0.7052, 0.3143, 0.4591], ["O", 0.6558, 0.3221, 0.3513], ["O", 0.0545, 0.8856, 0.8165], ["O", 0.5852, 0.6775, 0.5945], ["La", 0.5469, 0.8741, 0.7527], ["O", 0.4447, 0.7717, 0.2458], ["O", 0.7274, 0.9723, 0.575], ["La", 0.5955, 0.6617, 0.264], ["O", 0.5064, 0.0373, 0.5354], ["La", 0.8946, 0.948, 0.7905], ["O", 0.9764, 0.5631, 0.5184], ["La", 0.5138, 0.2604, 0.7361], ["O", 0.6473, 0.2817, 0.66], ["La", 0.9074, 0.2889, 0.2975], ["O", 0.8561, 0.4307, 0.8753], ["O", 0.2342, 0.2214, 0.4866], ["O", 0.7477, 0.3927, 0.7784], ["La", 0.9826, 0.6591, 0.8283], ["La", 0.7682, 0.9403, 0.3781], ["La", 0.1879, 0.6044, 0.7205], ["O", 0.9754, 0.1243, 0.3399], ["O", 0.938, 0.3537, 0.7068], ["O", 0.2929, 0.7816, 0.3645], ["La", 0.0698, 0.4158, 0.5813], ["La", 0.4766, 0.823, 0.6008], ["La", 0.2838, 0.0106, 0.8408], ["O", 0.8431, 0.085, 0.24], ["O", 0.5109, 0.167, 0.8245], ["O", 0.2662, 0.0724, 0.7489], ["La", 0.4155, 0.4417, 0.522], ["La", 0.4209, 0.1073, 0.619], ["La", 0.5708, 0.3358, 0.2632], ["O", 0.0216, 0.3169, 0.4927], ["Ti", 0.3934, 0.5567, 0.4045], ["La", 0.6226, 0.3758, 0.8584], ["O", 0.2759, 0.8442, 0.7663], ["O", 0.7506, 0.6458, 0.8236], ["O", 0.2103, 0.4863, 0.3934], ["O", 0.0188, 0.6881, 0.7361], ["O", 0.4418, 0.6456, 0.4687], ["O", 0.1447, 0.3774, 0.2681], ["Ti", 0.158, 0.8865, 0.726], ["Ti", 0.6682, 0.2046, 0.3922], ["La", 0.3892, 0.134, 0.4861], ["O", 0.0172, 0.5291, 0.3117], ["La", 0.6749, 0.5123, 0.4077], ["O", 0.8644, 0.2646, 0.3966], ["La", 0.0096, 0.0181, 0.2716], ["O", 0.7704, 0.0703, 0.7435], ["O", 0.2499, 0.4173, 0.7221], ["La", 0.8426, 0.4902, 0.6913], ["O", 0.7258, 0.2615, 0.244], ["La", 0.0971, 0.7568, 0.5793], ["La", 0.2899, 0.9712, 0.3477], ["La", 0.0612, 0.0821, 0.5499], ["O", 0.4074, 0.7027, 0.6819], ["O", 0.9162, 0.6256, 0.402], ["O", 0.289, 0.7527, 0.5423], ["O", 0.8197, 0.8408, 0.2912], ["O", 0.2883, 0.448, 0.5897], ["O", 0.1312, 0.8715, 0.2599], ["La", 0.9375, 0.6844, 0.3102], ["La", 0.4335, 0.5071, 0.663], ["O", 0.4636, 0.4534, 0.2437], ["O", 0.6752, 0.0754, 0.3374], ["La", 0.2725, 0.4106, 0.8126], ["O", 0.4281, 0.4218, 0.4154], ["O", 0.9267, 0.8459, 0.5447], ["H", 0.4185, 0.7592, 0.2081], ["H", 0.1743, 0.8791, 0.2256], ["H", 0.8567, 0.1138, 0.2027], ["H", 0.219, 0.3726, 0.2517], ["H", 0.8872, 0.4261, 0.9111], ["H", 0.225, 0.7387, 0.8961], ["H", 0.2763, 0.2297, 0.9055], ["H", 0.6601, 0.8763, 0.8688]]}, "structure_after_r2scan": {"lattice_angstrom": [[11.424, 0.0, 0.0], [-5.712, 9.894, 0.0], [0.0, 0.0, 24.728]], "sites_fractional": [["W", 0.2166, 0.6489, 0.0555], ["Se", 0.8863, 0.3157, 0.9909], ["Se", 0.8854, 0.3155, 0.1254], ["W", 0.384, 0.9843, 0.0547], ["Se", 0.0488, 0.6478, 0.989], ["Se", 0.053, 0.6508, 0.1247], ["W", 0.2196, 0.151, 0.0566], ["Se", 0.8833, 0.8158, 0.9893], ["Se", 0.8862, 0.8175, 0.1251], ["W", 0.3858, 0.4831, 0.0577], ["Se", 0.0511, 0.1498, 0.9897], ["Se", 0.0527, 0.149, 0.1247], ["W", 0.5513, 0.8162, 0.0551], ["Se", 0.2187, 0.4816, 0.9891], ["Se", 0.2191, 0.4851, 0.1247], ["W", 0.5503, 0.3166, 0.0587], ["Se", 0.2162, 0.984, 0.9883], ["Se", 0.2191, 0.9834, 0.1234], ["W", 0.7177, 0.6507, 0.058], ["Se", 0.3875, 0.3183, 0.9899], ["Se", 0.3833, 0.3165, 0.1261], ["W", 0.8842, 0.9826, 0.057], ["Se", 0.5519, 0.6481, 0.9889], ["Se", 0.5507, 0.6517, 0.1246], ["W", 0.7182, 0.1493, 0.0572], ["Se", 0.384, 0.816, 0.9877], ["Se", 0.3835, 0.8177, 0.1211], ["W", 0.8854, 0.4826, 0.0582], ["Se", 0.5536, 0.1532, 0.989], ["Se", 0.5492, 0.1468, 0.1241], ["W", 0.051, 0.8159, 0.0564], ["Se", 0.7182, 0.4835, 0.9917], ["Se", 0.7184, 0.4838, 0.1259], ["W", 0.0528, 0.3166, 0.0577], ["Se", 0.7192, 0.9843, 0.9886], ["Se", 0.7146, 0.9795, 0.1237], ["O", 0.2108, 0.8128, 0.8925], ["O", 0.0, 0.1876, 0.6264], ["O", 0.9199, 0.0289, 0.4606], ["O", 0.5292, 0.0002, 0.6688], ["La", 0.0834, 0.2394, 0.4243], ["La", 0.989, 0.8452, 0.4473], ["La", 0.5821, 0.0326, 0.2528], ["O", 0.9921, 0.9358, 0.7072], ["O", 0.3507, 0.2725, 0.6705], ["O", 0.451, 0.6385, 0.3419], ["O", 0.4803, 0.087, 0.4097], ["Ti", 0.6086, 0.6254, 0.7768], ["La", 0.723, 0.4401, 0.557], ["O", 0.0412, 0.2003, 0.7928], ["O", 0.6384, 0.5641, 0.7074], ["O", 0.066, 0.591, 0.6392], ["La", 0.8896, 0.2952, 0.7938], ["La", 0.6912, 0.7857, 0.5109], ["La", 0.1273, 0.1918, 0.7028], ["O", 0.4649, 0.6531, 0.7962], ["O", 0.1055, 0.5155, 0.8087], ["O", 0.6235, 0.9307, 0.4564], ["O", 0.2117, 0.8875, 0.6638], ["O", 0.2191, 0.9261, 0.4473], ["O", 0.6846, 0.9302, 0.8435], ["La", 0.7641, 0.1573, 0.6579], ["O", 0.484, 0.4319, 0.7938], ["O", 0.8112, 0.2927, 0.5778], ["O", 0.0484, 0.9224, 0.3562], ["La", 0.9709, 0.4769, 0.4408], ["O", 0.7471, 0.7538, 0.418], ["O", 0.4804, 0.3025, 0.5571], ["La", 0.3835, 0.844, 0.4614], ["O", 0.4356, 0.1038, 0.2745], ["O", 0.2769, 0.249, 0.8739], ["La", 0.7807, 0.7809, 0.6522], ["O", 0.6915, 0.5589, 0.3101], ["La", 0.7425, 0.13, 0.5107], ["O", 0.6953, 0.8037, 0.7389], ["O", 0.6386, 0.5535, 0.5009], ["La", 0.2324, 0.617, 0.3058], ["O", 0.2174, 0.0255, 0.5649], ["O", 0.8341, 0.6304, 0.6181], ["O", 0.6944, 0.3213, 0.4591], ["O", 0.6793, 0.3343, 0.3489], ["O", 0.0357, 0.8935, 0.8318], ["O", 0.5684, 0.6788, 0.5957], ["La", 0.5414, 0.8849, 0.7565], ["O", 0.4362, 0.7686, 0.2441], ["O", 0.7177, 0.972, 0.5784], ["La", 0.5897, 0.6649, 0.2662], ["O", 0.4976, 0.0428, 0.5373], ["La", 0.8841, 0.9534, 0.7968], ["O", 0.9643, 0.5644, 0.5209], ["La", 0.4994, 0.2701, 0.7385], ["O", 0.6359, 0.2942, 0.661], ["La", 0.8952, 0.2927, 0.3012], ["O", 0.8597, 0.446, 0.878], ["O", 0.2204, 0.2199, 0.4901], ["O", 0.7347, 0.3957, 0.7798], ["La", 0.015, 0.6784, 0.8323], ["La", 0.7634, 0.9519, 0.3822], ["La", 0.1791, 0.6184, 0.72], ["O", 0.9721, 0.1359, 0.3403], ["O", 0.9289, 0.3628, 0.7078], ["O", 0.2892, 0.7914, 0.3636], ["La", 0.0554, 0.4208, 0.5843], ["La", 0.4672, 0.8317, 0.6032], ["La", 0.272, 0.0307, 0.843], ["O", 0.8464, 0.0999, 0.2356], ["O", 0.4967, 0.1884, 0.829], ["O", 0.2512, 0.0763, 0.751], ["La", 0.4001, 0.4446, 0.5247], ["La", 0.4087, 0.1138, 0.6223], ["La", 0.5811, 0.3413, 0.2629], ["O", 0.0147, 0.3232, 0.496], ["Ti", 0.3741, 0.55, 0.4044], ["La", 0.6327, 0.4052, 0.8571], ["O", 0.2395, 0.8399, 0.777], ["O", 0.7304, 0.647, 0.8278], ["O", 0.1908, 0.4846, 0.3934], ["O", 0.9997, 0.6982, 0.7395], ["O", 0.4264, 0.6444, 0.467], ["O", 0.1285, 0.3896, 0.2629], ["Ti", 0.1393, 0.8926, 0.7269], ["Ti", 0.6615, 0.2081, 0.3946], ["La", 0.3792, 0.1368, 0.4885], ["O", 0.0025, 0.5335, 0.3115], ["La", 0.6622, 0.5145, 0.4101], ["O", 0.8456, 0.244, 0.4041], ["La", 0.0023, 0.0245, 0.2735], ["O", 0.7574, 0.0808, 0.7482], ["O", 0.2368, 0.4297, 0.7253], ["La", 0.8315, 0.5028, 0.6938], ["O", 0.7217, 0.2625, 0.2372], ["La", 0.0845, 0.7627, 0.5804], ["La", 0.2828, 0.9788, 0.3486], ["La", 0.0495, 0.086, 0.5539], ["O", 0.4016, 0.7144, 0.6856], ["O", 0.9064, 0.6305, 0.405], ["O", 0.2794, 0.7587, 0.5442], ["O", 0.8084, 0.8452, 0.2872], ["O", 0.2718, 0.4493, 0.5925], ["O", 0.1206, 0.8746, 0.2603], ["La", 0.9261, 0.6906, 0.3145], ["La", 0.4205, 0.5135, 0.6653], ["O", 0.5099, 0.4744, 0.2208], ["O", 0.6668, 0.077, 0.3355], ["La", 0.2655, 0.4292, 0.8157], ["O", 0.4061, 0.4132, 0.4161], ["O", 0.9175, 0.8503, 0.5447], ["H", 0.4074, 0.7527, 0.2068], ["H", 0.1686, 0.8838, 0.227], ["H", 0.8643, 0.1545, 0.2037], ["H", 0.1888, 0.3724, 0.2416], ["H", 0.9006, 0.4355, 0.9102], ["H", 0.27, 0.7788, 0.8823], ["H", 0.2015, 0.2158, 0.8985], ["H", 0.6395, 0.8543, 0.8678]]}, "definitions": "The barrier for holes is the channel's valence edge less the insulator's, and that for electrons is the insulator's conduction edge less the channel's. By our own rule, the glass's valence edge passes over one filled level for every 20 anions, which in oxides usually puts it 0.2 to 0.7 eV under the highest, and with nitrogen can put it further. Its conduction edge passes over up to as many empty levels that are spread over fewer than ten atoms.", "run_times": ["r²SCAN and HSE06 on the channel in our DFT code, 2 runs (3 to 12 atoms): 24 to 45 s each on 16 vCPUs (AMD EPYC, Intel Xeon).", "melt, quench and vibrations of the glass with PET-MAD, 6 runs (92 atoms): 1,781 to 1,910 s each on 4 vCPUs (AMD EPYC).", "r²SCAN relaxation of the glass in our DFT code, 6 runs (92 atoms): 167 to 620 s each on 16 vCPUs (AMD EPYC).", "levels of the glass in our DFT code, once with HSE06 and twice with dielectric-dependent PBE0, 6 runs (92 atoms): 241 to 458 s each on 16 vCPUs (AMD EPYC, Intel Xeon).", "melt and quench of the film with PET-MAD, 16 runs (119 atoms): 1,855 to 2,255 s each on 4 vCPUs (AMD EPYC).", "relaxation of the sheet on the film with PET-MAD and D3, 16 runs (155 atoms): 254 to 680 s each on 4 vCPUs (AMD EPYC).", "r²SCAN+rVV10 relaxation of the stack in our DFT code, 15 runs (155 atoms): 105 to 240 s each on 16 vCPUs (AMD EPYC, Intel Xeon).", "r²SCAN+rVV10 relaxation of the stack in our DFT code, with no result as it stopped with an error, 2 runs: 330 to 452 s each on 16 vCPUs (AMD EPYC)."]}